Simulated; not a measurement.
{"formula": "SrCaFeNbO6", "space_group": "F-43m", "property": "refractive index and optical absorption", "method": {"name": "r²SCAN+U by independent particles, moved to HSE06's gap, without excitons, local fields, phonons or spin–orbit coupling", "program": "dft", "known_error": "We have no test on magnets, and in our tests on 54 other crystals with direct gaps over 1.2 eV, it missed the refractive index measured below the gap by 3% on average."}, "notes": ["In a magnet one shift for all transitions is crude, and those within an ion's own shell, which colour many such crystals, are missing. Its magnetic order, with its orbitals, has less symmetry than the given structure, and so adds to any difference between polarisations. Domains, or warmth, would average that part out.", "The onsets share the error of HSE06's gap. In our tests on 44 magnetic insulators of 3d metals, HSE06 missed the measured gap, mostly an edge of absorption, by 0.7 eV on average, and was usually too wide.", "The remaining notes are on the crystal's structure and ground state.", "In our tests on oxides, the gap in r²SCAN with a U missed measured ones by 0.5 eV on average, and was about as often too wide as too narrow.", "r²SCAN+U can choose the wrong magnetic order, or give one to a crystal that really has none."], "caution": "Some of these results are doubtful; see the notes after them.", "values": {"refractive_index_at_long_wavelengths": 2.15, "electronic_permittivity": 4.61, "refractive_index_at_589_nm": 2.22, "abbe_number": 20, "onset_of_direct_absorption_at_1_per_μm_eV": 3.64, "onset_above_band_gap_eV": 0.12, "onset_of_direct_absorption_at_10_per_μm_eV": 4.47, "direct_absorption_at_589_nm_per_μm": 0, "efficiency_of_an_ideal_solar_cell_0.5_μm_thick_by_direct_absorption_percent": 0.8}, "structure": {"cell": {"a": 7.909}, "sites": [["Sr", "4a", 0, 0, 0], ["Ca", "4b", 0.5, 0.5, 0.5], ["Fe", "4c", 0.25, 0.25, 0.25], ["Nb", "4d", 0.75, 0.75, 0.75], ["O", "24g", 0.5013, 0.25, 0.25]], "relaxed_in": "r²SCAN+U (U = 2.5 eV on Fe)", "starting_structure": "a calculated one from the Materials Project"}, "ground_state": {"method": "r²SCAN+U", "program": "dft", "energy_above_hull_meV_per_atom": 59, "magnetic_order": "antiferromagnetic"}, "notes_on_the_results": {"notes": ["Every transition is moved up by 0.94 eV, which makes the least direct gap 3.58 eV, as in HSE06. The band gap in HSE06 is 3.52 eV, and without phonons nothing is absorbed between the two.", "The transition across r²SCAN+U's least direct gap is weak: its Kane energy 2|p|²/m is 0.27 eV, as a mean over polarisations. That is summed over the 2 transitions within about 0.03 eV of the lowest. The first transition at that point whose mean Kane energy is 1 eV or more lies 1.23 eV higher.", "Some polarisation reaches 1 per μm at 3.62 eV, and at 3.76 eV all of them do, a spread of 0.14 eV.", "Up to 11 eV, the mean ε₂, smoothed, has 5 peaks, of which the lowest in energy and the most prominent are 0.72 at 3.8 eV, 9.5 at 5.3 eV, 6.3 at 6.5 eV and 4.5 at 8.2 eV.", "The order of its spins splits polarisations that the given structure makes alike, so the spread of the onsets is unsure, and the birefringence may owe something to that order."]}, "run_times": {"this_property": ["HSE06 single point with band energies (20 atoms, 32 k-points, bands at 1 k-point, spin-polarised): 58 s on 16 vCPUs (AMD EPYC).", "r²SCAN+U single point with independent-particle optics, 2 runs (20 atoms, 196 k-points, spin-polarised): 52 s (1 k-point for the optics, 71 empty bands) and 28 min (96 empty bands) on 16 vCPUs (AMD EPYC).", "Together these used 7.9 vCPU-hours."]}}